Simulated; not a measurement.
{"series": "Capture at the levels of Hg_Ga in wurtzite GaN", "what_changes": "the charge", "about": "These values are gathered from the members' own records, and the series may have further members that aren't given here. A pair of members is compared in the methods that have both. The methods disagree on it if two put it in opposite orders, each by more than any stated margin, and it's otherwise too close to tell if one is within that margin. Signs are counted likewise. A percentage is null where the mean size is within the margin. Agreement between methods doesn't show that they're right.", "quantities": [{"quantity": "the level above the valence band, in eV", "methods_and_checks": ["DFT, in supercells of 120 to 224 sites, with the screened hybrid HSE06, r²SCAN with 1/ε∞ of exact exchange (DD-r²SCAN), the middle-range hybrid HISS and plain r²SCAN. Each has its own band edges and its own curves, along the line between the two charges' minima. A small v is a vacancy. HSE06's levels passed their lab check, missing 55 measured ones, mostly in Si, Ge and GaN, by 0.13 eV on average (10% of the gap), while HISS's and r²SCAN's failed it. HSE06's differences within a host missed by 0.14 eV, nearly their own mean size, its only three in oxides were about 0.4 eV too shallow, and no gate oxide or silicon nitride was checked."], "members": [{"member": "(+1/0)", "note": "It's outside the gap in r²SCAN.", "HSE06": 0.21, "DD-r²SCAN": 0.46, "HISS": 0.48, "r²SCAN": -0.03}, {"member": "(0/-1)", "HSE06": 0.7, "DD-r²SCAN": 0.96, "r²SCAN": 0.38}]}, {"quantity": "the mean of the two charges' relaxation energies, in eV", "methods_and_checks": ["DFT, in supercells of 120 to 224 sites, with the screened hybrid HSE06, r²SCAN with 1/ε∞ of exact exchange (DD-r²SCAN), the middle-range hybrid HISS and plain r²SCAN. Each has its own band edges and its own curves, along the line between the two charges' minima. A small v is a vacancy. These missed their lab check: 20 in HSE06, mostly in GaN, were too large by 0.17 eV on average (53% of their mean), as an offset and not a factor, though changes within a host were good to 28%."], "members": [{"member": "(+1/0)", "note": "r²SCAN's rests on an extended curve.", "HSE06": 0.38, "DD-r²SCAN": 0.44, "HISS": 0.57, "r²SCAN": 0.21}, {"member": "(0/-1)", "note": "r²SCAN's rests on an extended curve.", "HSE06": 0.4, "DD-r²SCAN": 0.45, "HISS": 0.56, "r²SCAN": 0.27}], "agreement": {"margin": 0.03, "all methods": {"on_each_member's_sign": {"agree": 2, "disagree": 0}, "on_each_pair's_order": {"agree": 0, "disagree": 0}}, "DD-r²SCAN against HSE06": {"on_each_member's_sign": {"agree": 2, "disagree": 0}, "on_each_pair's_order": {"agree": 0, "disagree": 0}, "mean_difference": 0.055, "mean_absolute_difference_as_percent_of_the_mean_size": 14.1, "mean_absolute_difference_in_changes_between_members_as_percent_of_their_mean_size": null}, "HISS against HSE06": {"on_each_member's_sign": {"agree": 2, "disagree": 0}, "on_each_pair's_order": {"agree": 0, "disagree": 0}, "mean_difference": 0.175, "mean_absolute_difference_as_percent_of_the_mean_size": 44.9, "mean_absolute_difference_in_changes_between_members_as_percent_of_their_mean_size": null}, "r²SCAN against HSE06": {"on_each_member's_sign": {"agree": 2, "disagree": 0}, "on_each_pair's_order": {"agree": 0, "disagree": 0}, "mean_difference": -0.15, "mean_absolute_difference_as_percent_of_the_mean_size": 38.5, "mean_absolute_difference_in_changes_between_members_as_percent_of_their_mean_size": null}}}, {"quantity": "the classical barrier to capturing a hole, in eV, where the level is in the gap and the curves give one under 2.5", "methods_and_checks": ["DFT, in supercells of 120 to 224 sites, with the screened hybrid HSE06, r²SCAN with 1/ε∞ of exact exchange (DD-r²SCAN), the middle-range hybrid HISS and plain r²SCAN. Each has its own band edges and its own curves, along the line between the two charges' minima. A small v is a vacancy. These missed their lab check: half of 16 in HSE06 were 0.12 to 2.3 eV where the measured activation energy is under 0.09, so a high one doesn't show that the real capture is slow."], "members": [{"member": "(+1/0)", "note": "DD-r²SCAN's rests on an extended curve.", "HSE06": 0.01, "DD-r²SCAN": 0.01, "HISS": 0.0}, {"member": "(0/-1)", "note": "HSE06's, DD-r²SCAN's, HISS's and r²SCAN's rest on an extended curve.", "r²SCAN": 0.02}]}]}